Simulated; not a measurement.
{"formula": "Ti5Si", "space_group": "R32", "property": "surface energy and work function", "of": {"face": "(1 0 -1 1)", "terminations": ["Ti, with Si at 0.43 Å beneath it as cut", "Ti, with Ti at 0.63 Å and Ti at 1.25 Å beneath it as cut"]}, "method": {"name": "r²SCAN on a slab", "program": "dft", "known_error": "In our r²SCAN tests, work functions were 0.2 eV too low on average and up to 0.7 (37 faces of 16 crystals), and five elements' mean surface energies within 21% of measurement; compounds' are untested."}, "notes": ["The surface stress is rough: in our test on one face of a metal, it went from 0.8 to 1.9 N/m with the mesh and the thickness.", "The cut breaks 38.4 Ti–Ti (2.67 to 3.45 Å) and 17.1 Ti–Si (2.70 to 2.91 Å) bonds per nm², for the two new faces together.", "The slab's two sides differ, so its energy and stress are their means, and any pair of numbers is in the order of the terminations.", "The slab is bare and stoichiometric. A learned potential (PET-OMat) chose its cut and starting positions, from which r²SCAN relaxed it, with its middle held. A reconstruction may have been missed, and no other thickness was tried."], "structure": {"cell": {"a": 5.033, "c": 13.266}, "sites": [["Ti", "6c", 0, 0, 0.1511], ["Ti", "9d", 0.6038, 0, 0], ["Si", "3b", 0, 0, 0.5]], "relaxed_in": "r²SCAN", "starting_structure": "a calculated one from the Materials Project", "slab": {"atoms": 24, "thickness_A": 16.6, "surface_cell": {"a": 5.03, "b": 5.29, "gamma": 118.4}}}, "values": {"mean_surface_energy_J_per_m2": 2.22, "work_function_eV": [3.25, 3.66], "mean_tensile_surface_stress_averaged_over_directions_N_per_m": 2.1, "outer_atoms_move_out_from_slab_middle_A": [{"Ti": -0.08}, {"Ti": -0.26}]}, "ground_state": {"method": "r²SCAN", "program": "dft", "energy_above_hull_meV_per_atom": 53, "magnetic_order": "none"}, "notes_on_the_results": {"notes": ["Another cut of this face gives 2.27 J/m², as the mean of its two sides."]}, "run_times": {"this_property": ["The learned potential PET-OMat, first guess at the structure, which DFT may not use (6 atoms): 7 s on 4 vCPUs (Intel Xeon).", "The learned potential PET-OMat, screening and relaxations of candidate slabs, 4 runs (at most 112 atoms): from 46 s (1 face) to 2.2 min (12 faces) on 16 vCPUs, summing to 4.6 min.", "r²SCAN relaxation in a fixed cell, 5 runs (cell with vacuum): from 39 s (24 atoms, 64 k-points, 5 steps) to 2.9 min (48 atoms, 32 k-points, 6 steps) on 16 vCPUs (AMD EPYC), summing to 8.1 min.", "r²SCAN single point, 7 runs: from 25 s (24 atoms, 121 k-points, cell with vacuum) to 2.1 min (48 atoms, 66 k-points, cell with vacuum) on 16 vCPUs (AMD EPYC), summing to 8.2 min.", "r²SCAN single point, 3 runs (6 atoms): from 40 s (1,815 k-points) to 3.7 min (2,178 k-points) on 4 vCPUs (Intel Xeon), summing to 7.5 min.", "Together these used 6.1 vCPU-hours.", "These runs were for 5 cuts of its faces together."]}}